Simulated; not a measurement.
{"what": "Modifying a surface, as before an etch: N replaced by 3 F, on bare ZrN(100)", "coverage": "4 exchanges in the cell, which is 4.8 per nm², or 1/2 for each (1×1) cell of the unreconstructed face", "series": "The coverage changes, through 1, 2, 4, 6 and 8 in the cell.", "method": "Plane-wave PAW DFT in our DFT code, with a smooth cutoff centred on 570 eV, a shifted 4×4 mesh, a dipole correction, and Gaussian smearing of 0.2 eV, extrapolated to zero. Slabs and gases were relaxed in r²SCAN+rVV10. RPBE and rev-vdW-DF2 are single points on the r²SCAN+rVV10 structures and lattice, and of those only rev-vdW-DF2 has dispersion. The cell keeps the untreated lattice, so a modified layer can be strained. Energies have no zero-point, thermal or spin–orbit terms, and none is a barrier. Each slab's energy had a search for lower electronic states, spin-polarised ones included. Each gas is the lowest of a few shapes, in each functional's own lowest spin, which needn't be the measured ground state.", "starting_surface": "Zr₃₂N₃₂, over 83.8 Å². The slab was cut from the bulk crystal, with 4 atomic layers. The lowest 2 are held at the bulk's places.", "search": "Basin hopping with short anneals, on the learned potentials PET-MAD-XS and PET-MAD-S (1.6), which have no spin, tried 16,600 structures, with the added atoms on the surface, in its bonds and beneath it. From the lowest, 200 more were tried on another learned potential. The lowest structures on like materials, at a neighbouring coverage (after a further search) and with other added elements were also tried here, first on a learned potential. The structure shown was missed by this coverage's own search, and found by a further search from a neighbouring coverage's lowest. The surface's own atoms could move, but none was added or lost beyond the exchange, which fixes only the net composition. A structure didn't count if a molecule had come off, if two like added atoms had bonded, if one lay among the held atoms, or if it stood over 6 Å above the starting top. DFT calculated 24 of them and relaxed 15, with PET-MAD-S choosing the optimiser's steps. DFT ranked them without spin, apart from the few that had a search for lower states, and then tried 20 of the others again with spin. The lowest in this cell needn't be the real surface's form, nor one that it can reach.", "known_errors": "This surface's values haven't been checked against measurements. On elemental metals, r²SCAN+rVV10 overbound 14 measured adatoms by a mean 12% of their bonds (0.41 eV), and RPBE erred by 5%. Against nine measured enthalpies of reactions among main-group gases, the bare electronic energies were off by a mean 2% (0.16 eV) in r²SCAN+rVV10, 8% in RPBE, 5% in rev-vdW-DF2 and 2% in HSE06. Against four of tungsten's fluorides, which also lack spin–orbit coupling, r²SCAN+rVV10 overbound by a mean 7% (0.9 eV). Removal energies haven't been checked against measurements, and aren't etch rates. They can jump by several eV between coverages, with how well the hole heals. Of about 1,600 whose remaining atoms another calculation also reached, a fifth were over 10% lower with the rest in its lowest known form. RPBE's removal energies can be far below the others'. In one test each on Si, TiN and HfO₂, relaxing the slabs in RPBE at its own volume raised them by 1, 5 and 19% (up to 0.65 eV), which closed under a fifth of that difference. A second search, twice as hard and from another seed, ended over 0.05 eV a cell above or below the first in 3 of 78 plain overlayers, and in 33 of 76 rebuilt layers. Those 33 differed by a median 3% of the mean reaction energy (0.04 eV), and four by over 10%. On the same structures and one k-point, VASP differed from our DFT code by a mean 0.7% in both 173 reaction energies (0.01 eV) and 100 removal energies (0.03 eV). Lower structures can still have been missed. A rebuilt layer's shift of levels depends on the structure that its search ended in, which all the methods share. In 76 such layers a second search moved it by a mean 22% (0.24 eV) in r²SCAN+rVV10, and by up to 2 eV, with a change of sign. It moved 78 plain overlayers' shifts by a mean 4%, and seven of those by 0.05 to 0.5 eV.", "doubts": ["Some of these results are doubtful; see the notes after them."], "lowest_structure_in_r²SCAN+rVV10": "Back bonds broken in the cell, besides those of the atoms that were exchanged: 3. Added atoms that lie beneath a neighbour: 1. Atoms other than H, N, O, S and halogens that lie over 1.2 Å from the starting places that they best match: 2 Zr (up to 5.7 Å; 2 lifted by over 1.5 Å, and at most 2.6). New bonds among the surface's own atoms: 1 Zr–N.", "reaction_energies_eV (negative is downhill)": [{"reaction": "N(surface) + 3 HF(g) → 3 F(surface) + NH₃(g)", "mean_from_the_starting_surface": {"r²SCAN+rVV10": -4.3, "RPBE": -3.44, "rev-vdW-DF2": -3.76}, "methods_on_its_sign": "they agree", "mean_from_2_to_4_in_the_cell": {"r²SCAN+rVV10": -3.89, "RPBE": -3.14, "rev-vdW-DF2": -3.48}}, {"reaction": "N(surface) + 3/2 F₂(g) → 3 F(surface) + 1/2 N₂(g)", "mean_from_the_starting_surface": {"r²SCAN+rVV10": -11.74, "RPBE": -10.73, "rev-vdW-DF2": -11.05}, "methods_on_its_sign": "they agree"}], "taking_off_an_atom": {"about": "The energy to take one atom of the surface into the gas, alone or with ligands from within 5 Å. PET-MAD-S ranked up to 12 unlike atoms that have enough within that reach, mostly with only their own and the nearest others, and DFT relaxed what the easiest of those left behind. That had no further search, so each value is an upper bound on its reaction's energy in this cell. A lone atom was taken from a modified site. Bonds and moves are net changes, since a like atom can drop into the hole. Only these products were tried.", "from_this_surface": [{"leaves_as": "ZrF(g)", "its_unpaired_electrons_in_r²SCAN+rVV10": 3, "energy_eV": {"r²SCAN+rVV10": 5.09, "RPBE": 3.88, "rev-vdW-DF2": 5.07}, "methods_on_the_sign": "they agree", "bonds_cut": {"Zr–N": 1, "Zr–F": 4}, "net_bonds_gained_by_the_rest": {"Zr–F": 3}, "its_ligands": "It had 1 of its 1 ligand already.", "atoms_tried": 8, "largest_move_of_the_rest_Å": 1.96, "doubts": ["Some of these results are doubtful; see the notes after them."], "notes_on_the_results": {"doubts": ["In r²SCAN+rVV10 the program warned of: density in vacuum.", "In RPBE the program warned of: density in vacuum."]}}, {"leaves_as": "ZrF₄(g)", "its_unpaired_electrons_in_r²SCAN+rVV10": 0, "energy_eV": {"r²SCAN+rVV10": 3.08, "RPBE": 0.82, "rev-vdW-DF2": 2.45}, "methods_on_the_sign": "they agree", "bonds_cut": {"Zr–N": 1, "Zr–F": 4}, "its_ligands": "It had 4 of its 4 ligands already.", "atoms_tried": 8, "largest_move_of_the_rest_Å": 0.36, "doubts": ["Some of these results are doubtful; see the notes after them."], "notes_on_the_results": {"doubts": ["In r²SCAN+rVV10 the program warned of: density in vacuum.", "In RPBE the program warned of: density in vacuum."]}}, {"leaves_as": "NF₃(g)", "its_unpaired_electrons_in_r²SCAN+rVV10": 0, "energy_eV": {"r²SCAN+rVV10": 17.75, "RPBE": 15.72, "rev-vdW-DF2": 16.92}, "methods_on_the_sign": "they agree", "bonds_cut": {"Zr–N": 5, "Zr–F": 7}, "net_bonds_gained_by_the_rest": {"Zr–N": 1, "Zr–F": 1}, "its_ligands": "It had none of its 3 ligands, and took 3 from other atoms.", "atoms_tried": 4, "largest_move_of_the_rest_Å": 1.64, "doubts": ["Some of these results are doubtful; see the notes after them."], "notes_on_the_results": {"doubts": ["It's magnetic in r²SCAN+rVV10 (1.5 μB over all atoms) but hardly or not at all in RPBE, so that may be r²SCAN's known excess of magnetism.", "In r²SCAN+rVV10 the program warned of: density in vacuum.", "In RPBE the program warned of: density in vacuum."]}}], "from_the_starting_surface": [{"leaves_as": "Zr(g)", "its_unpaired_electrons_in_r²SCAN+rVV10": 4, "energy_eV": {"r²SCAN+rVV10": 8.88, "RPBE": 8.31, "rev-vdW-DF2": 9.48}, "methods_on_the_sign": "they agree", "bonds_cut": {"Zr–N": 5}, "atoms_tried": 1, "largest_move_of_the_rest_Å": 0.18}]}, "the_modified_layer": {"about": "All in r²SCAN+rVV10, as means over each group. For the surface's own atoms, two numbers are the values before and after the modification. Bonds are judged by distance. A back bond joins two of the starting surface's atoms, other than H and terminal groups, and counts as broken once it's 25% longer or another atom has gone into it. ICOHP (more negative for a stronger covalent bond, and not a bond energy) and the bond order ICOBI come from our DFT code's own, still provisional projection, and compare only between bonds of the same elements. Bader's charges are left out where their basins are in doubt. Löwdin's depend on the projection, and show only trends.", "added_atoms": [{"atoms": "7 F, bonded to 2 Zr", "height_over_those_Å": 0.9, "Bader_charge_e": -0.77, "Löwdin_charge_e": -0.46, "F–Zr": {"length_Å": 2.137, "range_Å": [2.04, 2.25], "ICOHP_eV": -3.65, "ICOBI": 0.4}}, {"atoms": "2 F, bonded to 1 Zr", "height_over_those_Å": 1.78, "Bader_charge_e": -0.67, "Löwdin_charge_e": -0.4, "F–Zr": {"length_Å": 1.888, "ICOHP_eV": -7.12, "ICOBI": 0.92}}, {"atoms": "1 F, bonded to 3 Zr", "height_over_those_Å": 0.59, "Bader_charge_e": -0.82, "Löwdin_charge_e": -0.49, "F–Zr": {"length_Å": 2.318, "range_Å": [2.21, 2.49], "ICOHP_eV": -2.38, "ICOBI": 0.24}}, {"atoms": "1 F, bonded to 4 Zr, with at least one of those over 0.6 Å above it", "height_over_those_Å": 0.07, "Bader_charge_e": -0.85, "Löwdin_charge_e": -0.5, "F–Zr": {"length_Å": 2.374, "range_Å": [2.23, 2.49], "ICOHP_eV": -1.88, "ICOBI": 0.18}}, {"atoms": "1 F, bonded to 4 Zr", "height_over_those_Å": 0.57, "Bader_charge_e": -0.85, "Löwdin_charge_e": -0.48, "F–Zr": {"length_Å": 2.379, "range_Å": [2.34, 2.44], "ICOHP_eV": -1.87, "ICOBI": 0.18}}], "lowest_and_highest_added_atom_over_the_starting_top_Å": [-0.24, 4.31], "mean_distance_to_the_nearest_like_added_atom_Å": {"F": 2.66}, "the_surface's_atoms": [{"atoms": "4 Zr, bonded to 1 F of the added atoms", "rise_Å": -0.06, "Bader_charge_e": [1.93, 1.91], "change_of_Löwdin_charge_e": 0.04, "back_bonds_an_atom": {"before": 5.8, "kept": 4.8, "lost_in_the_exchange": 1.0}, "kept_back_bonds": {"to": "N", "length_Å": [2.282, 2.269], "ICOHP_eV": [-3.3, -3.47], "ICOBI": [0.462, 0.496]}}, {"atoms": "2 Zr, bonded to 2 F of the added atoms", "rise_Å": 0.09, "Bader_charge_e": [1.99, 2.02], "change_of_Löwdin_charge_e": 0.09, "back_bonds_an_atom": {"before": 5.0, "kept": 3.5, "lost_in_the_exchange": 1.5}, "kept_back_bonds": {"to": "N", "length_Å": [2.256, 2.195], "ICOHP_eV": [-3.73, -4.19], "ICOBI": [0.593, 0.65]}}, {"atoms": "3 Zr, bonded to 3 F of the added atoms", "rise_Å": 0.09, "Bader_charge_e": [1.99, 2.0], "change_of_Löwdin_charge_e": 0.1, "back_bonds_an_atom": {"before": 5.0, "kept": 3.0, "lost_in_the_exchange": 2.0}, "kept_back_bonds": {"to": "N", "length_Å": [2.251, 2.213], "ICOHP_eV": [-3.75, -4.04], "ICOBI": [0.598, 0.634]}}, {"atoms": "2 lifted Zr, bonded to 5 F of the added atoms", "rise_Å": 2.06, "Bader_charge_e": [1.99, 2.69], "change_of_Löwdin_charge_e": 0.8, "back_bonds_an_atom": {"before": 5.0, "kept": 0.5, "broken": 1.5, "lost_in_the_exchange": 3.0, "new": {"N": 0.5}}, "kept_back_bonds": {"to": "N", "length_Å": [2.294, 2.214], "ICOHP_eV": [-3.57, -4.12], "ICOBI": [0.554, 0.668]}}], "broken_back_bonds_in_the_cell": 3}, "levels_eV": {"work_function_before_and_after": {"r²SCAN+rVV10": [2.29, 4.65], "RPBE": [2.13, 4.53], "rev-vdW-DF2": [2.72, 4.88]}, "its_change": {"r²SCAN+rVV10": 2.36, "RPBE": 2.4, "rev-vdW-DF2": 2.16}}, "other_structures": {"others_that_r²SCAN+rVV10_relaxed_to_within_0.01_to_0.2_eV_a_cell": 2, "some_with_other_sites_or_bonds (which needn't be the next lowest)": [{"r²SCAN+rVV10_energy_above_this_one_eV_a_cell": 0.24, "added_atoms": "7 F bonded to 2 Zr; 2 F bonded to 1 Zr; 2 F bonded to 3 Zr; 1 F bonded to 4 Zr, with at least one of those over 0.6 Å above it. Broken bonds of the surface's own: 3. New ones: 1."}, {"r²SCAN+rVV10_energy_above_this_one_eV_a_cell": 0.45, "added_atoms": "4 F bonded to 1 Zr; 4 F bonded to 2 Zr; 4 F bonded to 4 Zr. Broken bonds of the surface's own: 1. New ones: 1."}, {"r²SCAN+rVV10_energy_above_this_one_eV_a_cell": 1.03, "added_atoms": "6 F bonded to 2 Zr; 3 F bonded to 1 Zr; 3 F bonded to 3 Zr. Broken bonds of the surface's own: 0."}]}, "structure": {"about": "Relaxed in r²SCAN+rVV10, in Cartesian Å, and without its 32 deepest atoms.", "cell": [[9.154, 0.0, 0.0], [0.0, 9.154, 0.0], [0.0, 0.0, 26.0]], "added": ["F 6.99 4.57 13.23", "F 1.28 2.51 11.99", "F 4.92 4.87 11.13", "F 6.81 2.57 11.05", "F 8.98 4.71 11.00", "F 7.08 6.64 11.00", "F 0.77 0.06 10.76", "F 3.64 0.73 10.57", "F 3.26 3.22 9.96", "F 9.14 6.86 8.81", "F 2.20 0.13 8.69", "F 2.13 4.91 8.68"], "others": ["Zr 6.94 4.60 11.33", "Zr 1.81 1.82 10.32", "N 6.84 4.59 9.03", "N 0.10 2.25 8.97", "N 6.81 9.13 8.94", "Zr 4.59 4.71 8.93", "Zr 4.67 9.02 8.89", "Zr 6.92 2.26 8.85", "Zr 6.81 6.89 8.84", "Zr 9.08 4.42 8.83", "Zr 8.97 0.08 8.82", "N 4.71 6.87 8.78", "N 4.54 9.15 6.69", "Zr 6.86 4.55 6.68", "N 4.54 4.58 6.67", "N 0.01 9.12 6.64", "N 6.87 6.86 6.63", "Zr 0.06 2.29 6.63", "N 0.02 4.60 6.61", "Zr 4.48 6.86 6.59", "N 6.87 2.28 6.58", "N 2.30 2.30 6.57", "Zr 6.84 0.01 6.57", "Zr 4.53 2.30 6.55", "N 2.27 6.88 6.54", "Zr 2.28 4.58 6.50", "Zr 2.29 0.01 6.46", "Zr 0.07 6.86 6.45"]}, "notes_on_the_results": {"doubts": ["In r²SCAN+rVV10 the program warned of: density in vacuum.", "In RPBE the program warned of: density in vacuum."]}, "run_times": ["r²SCAN+rVV10 relaxation of the starting surface in our DFT code, with other functionals' single points (64 atoms): 1,320 s on 16 vCPUs (AMD EPYC).", "r²SCAN+rVV10 relaxations of a gas in our DFT code, with other functionals' single points, 8 runs (1 to 5 atoms): 56 to 2,226 s each on 8 vCPUs (AMD EPYC, Intel Xeon).", "relaxations with the treatment undone, on the learned potential PET-MAD-S (1.6): 55 s on 32 vCPUs (AMD EPYC 9755).", "r²SCAN+rVV10 relaxations of the surfaces that products leave behind, in our DFT code, with other functionals' single points, 2 runs (63 to 68 atoms): 654 to 4,704 s each on 32 vCPUs (AMD EPYC 9755, Intel Xeon).", "basin hopping on the learned potentials PET-MAD-XS and PET-MAD-S (1.6), 3 runs (72 atoms): 1,060 to 1,790 s each on 16 vCPUs (AMD EPYC, Intel Xeon).", "random changes to structures, with no calculation: 6 s on 4 vCPUs (Intel Xeon).", "relaxations with a learned potential, and not DFT, 4 runs (72 atoms): 1 to 25 s each on one shared H100.", "r²SCAN+rVV10 relaxations of a coverage's candidates in our DFT code, with other functionals' single points, 4 runs (72 atoms): 1,427 to 5,304 s each on 32 vCPUs (AMD EPYC, AMD EPYC 9755, Intel Xeon).", "a look for atoms to remove, on the learned potential PET-MAD-S (1.6): 23 s on 32 vCPUs (AMD EPYC 9755)."]}